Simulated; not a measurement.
{"formula": "HfFeH3", "space_group": "Cmcm", "property": "effective masses", "method": {"name": "r²SCAN without spin–orbit coupling or phonons, as the bare bands' conductivity masses, averaged over each edge's carriers at 300 K", "program": "Our DFT code and BoltzTraP2 26.3.1", "known_error": "We have no test on magnets or on bands as narrow as its holes', whose masses depend strongly on the functional, and whose real carriers often hop as small polarons."}, "notes": ["A carrier's mass is the harmonic mean over directions.", "The distance to the next band is the least at one k-point, among the states within 0.1 eV of the edge.", "The masses are averaged over magnetic domains.", "The moments are held in their order, which a real crystal may have lost at 300 K. Another order, even of nearly the same energy, can halve or double a heavy mass.", "The remaining notes are on the crystal's structure and ground state.", "r²SCAN can choose the wrong magnetic order, or give one to a crystal that really has none.", "r²SCAN puts the magnetic metals Cr, Fe and Co too low in energy beside many of their compounds, so this crystal's energy above the hull may be too high."], "caution": "Some of these results are doubtful; see the notes after them.", "structure": {"cell": {"a": 3.486, "b": 10.333, "c": 4.307}, "sites": [["Hf", "4c", 0, 0.1254, 0.25], ["Fe", "4c", 0, 0.417, 0.25], ["H", "4c", 0, 0.9176, 0.25], ["H", "8f", 0, 0.3087, 0.5081]], "relaxed_in": "r²SCAN", "starting_structure": "a calculated one, made by putting other elements into a structure from the Materials Project or the Crystallography Open Database and relaxing it with the learned potential PET-OMat"}, "values": {"electron_mass_mₑ": 1.1, "electron_masses_by_direction_mₑ": {"along b": 0.74, "along a": 1.2, "along c": 1.9}, "electron_density_of_states_mass_mₑ": 3.1, "effective_density_of_conduction_states_at_300_K_per_cm3": 1.4e+20, "distance_to_the_next_conduction_band_of_its_spin_eV": 0.0, "hole_mass_mₑ": 4.6, "hole_masses_by_direction_mₑ": {"along c": 2.6, "along b": 5.5, "along a": 11}, "hole_density_of_states_mass_mₑ": 6.5, "effective_density_of_valence_states_at_300_K_per_cm3": 4.1e+20, "distance_to_the_next_valence_band_of_its_spin_eV": 0.08}, "ground_state": {"method": "r²SCAN", "program": "our DFT code", "energy_above_hull_meV_per_atom": 34, "magnetic_order": "antiferromagnetic"}, "repeats": [{"of": "a calculation of effective masses", "report": ["Carrier masses, on the structure that our DFT code relaxed, by BoltzTraP2 on VASP's bands in r²SCAN without spin–orbit coupling, whose gap is 0.15 eV. They are averaged over the carriers in all of a band edge's valleys at 300 K, with one relaxation time, and over magnetic domains.", "Electrons: 0.75 mₑ along b, 1.24 along a and 1.90 along c, with a harmonic mean of 1.12. Their density-of-states mass, with all bands and valleys, is 3.10 mₑ. At the edge's own wavevector, the next band of its spin lies 0.04 eV higher. Among the states within 0.1 eV of the edge, that vertical distance falls to zero.", "Holes: 2.58 mₑ along c, 5.22 along b and 9.41 along a, with a harmonic mean of 4.38. Their density-of-states mass, with all bands and valleys, is 6.14 mₑ. At the edge's own wavevector, the next band of its spin lies 0.46 eV lower. Among the states within 0.1 eV of the edge, that vertical distance falls to about 0.10 eV.", "The magnetic cell is twice as large as the crystal's primitive cell. That folds the bands, so the next band can be the same one, brought from another wavevector.", "Each run chooses its own uniform k-mesh, which here has 320 points, so part of any difference from another run may be the mesh's.", "A check of the slopes at some points suggests that the interpolation makes the holes about 8% too heavy."], "run_times": {"this_calculation": ["BoltzTraP2, band interpolation and Boltzmann transport (20 atoms, 12 bands, 611 irreducible k-points): 11 s on 4 vCPUs (Intel Xeon)."]}}], "notes_on_the_results": {"notes": ["The gap of these bands, 0.16 eV, is well under HSE06's, 0.91, but HSE06 can overstate the gaps of such compounds, so either may be the nearer.", "The real crystal may be a metal, without these band edges.", "The magnetic cell is twice as large as the crystal's primitive cell. That folds the bands, so the next band can be the same one, brought from another wavevector.", "The remaining notes are on the crystal's structure and ground state.", "Calculated moments can open a gap as narrow as this crystal's in one that is really a metal, as r²SCAN's do in TaSe₂, though a real gap may also be wider."]}, "run_times": {"this_property": ["Our DFT code, r²SCAN single point with band energies, 6 runs (20 atoms, 240 k-points, spin-polarised): from 13 s (bands at 2 k-points) to 38 s (bands at 320 k-points) on 16 vCPUs, summing to 2.4 min.", "BoltzTraP2, band interpolation and Boltzmann transport (20 atoms, 12 bands, 608 irreducible k-points): 12 s on 4 vCPUs (AMD EPYC).", "Together these used 39 vCPU-minutes."]}}